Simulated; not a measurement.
{"material": "amorphous SiO₂/largely crystalline HfO₂ with an oxide layer of 50% Ge and 50% Sr, at 3.6×10¹⁴ cations/cm²", "family": "thinner and thicker dipole layers between amorphous silica and largely crystalline hafnia", "design": {"dopant": "Sr", "codopant": "Ge", "share": 50, "cations": 4}, "added_cations_1e14_per_cm2": {"Ge": 1.81, "Sr": 1.81}, "method": "Learned potentials made this structure. NEP89 quenched the two films, and PET-MAD relaxed them, and then, with every mass set to 25 u, melted the middle of the stack at 5000 K, held it at 3200 K for 4.5 ps, cooled it to 1400 K in 9 ps and then to 100 K, and relaxed it. r²SCAN at 500 eV (PAW, Γ point, dipole correction) then relaxed it for up to 12 steps, towards 0.12 eV/Å. Atoms tagged 0 stayed where the potentials put them, and those tagged 2 moved as one body. The undoped stacks' and crystalline oxides' values were calculated beforehand in the DFT code, with the same PAW files. A threshold shift is the vacuum step of a blank, which is the same stack with a layer of HfO₂, less this stack's. The blank's layer has as many cations as this one. What HSE06 adds to the blank is taken from a blank with eight. No cell was tested for whether bonds still join the silica to the hafnia.", "check_against_measurements": "At this dose the method failed its check. With La, Al and Y, mean shifts from the blank were 0.165 V off, where predicting no shift gives 0.166, though the three came out in the measured order. From the stack with no layer, which wasn't the check's zero, they were 0.05 V off. The measured values were interpolated or scaled from other doses, and the other elements and quantities are unchecked at this one. No measured shift was compared for Ge. Measured with Sr alone, in other stacks: the most negative of five caps of unknown dose (Kirsch et al., Applied Physics Letters, 2008), whose shifts were 0.25 to 0.6 V in size (Sivasubramani et al., VLSI Symposium 2007).", "limits": "There is no silicon channel, gate metal or fixed charge, and the layer was put at the interface by hand. The potentials have no explicit long-range electrostatics. PET-MAD's energies favour large dipoles more than r²SCAN's do, so it probably exaggerates differences between layers. The slab's free faces can set its gap. The melt's height is fixed by an assumed volume for each oxide, which the added thickness mostly repeats.", "note": "This is one small glass. Its step scatters from glass to glass by 0.6 to 1.2 V, depending on the layer, so only the mean of many is a prediction. A state's shares are as the DFT code divides it among the atoms, and another division would give other shares.", "zero_of_the_shifts": "The blank only adds HfO₂ to HfO₂, which should shift nothing, yet its vacuum step lies 0.21 ± 0.05 V from that of the stack with no layer, for an unknown cause. So the zero of these shifts is unsure by about that much, and those from the blank were mostly more negative than the measured ones.", "threshold_shift_of_all_cells_V": {"mean": -0.44, "standard_error": 0.072, "cells": 128, "mean_from_the_stack_with_no_layer": -0.226}, "r2SCAN": {"vacuum_step_hafnia_less_silica_eV": -1.082, "slab_gap_eV": 4.132, "highest_filled_state_shares": {"O": 0.95, "Si": 0.0, "Hf": 0.05, "Sr": 0.0, "Ge": 0.0}, "lowest_empty_state_shares": {"O": 0.47, "Si": 0.0, "Hf": 0.4, "Sr": 0.01, "Ge": 0.12}, "threshold_shift_V": -0.71, "largest_force_left_eV_per_angstrom": 0.115, "dopants": {"Ge": {"effective_coordination_number": 3.92, "oxygen_bond_angstrom": 1.766, "share_of_its_oxygens_on_Si": 0.25, "share_of_its_oxygens_on_Hf": 0.62}, "Sr": {"effective_coordination_number": 5.37, "oxygen_bond_angstrom": 2.505, "share_of_its_oxygens_on_Si": 0.58, "share_of_its_oxygens_on_Hf": 0.67}}, "Si_O_Si_bridges": 43, "oxygens_on_one_Si": 11, "O_O_bonds": 0}, "structure_from_the_learned_potentials": {"cell_angstrom": [10.5, 10.5, 28.0], "elements": "O Si O O O O O O O O O O O Si Si Si O O Si Si O O O O Si Si O Si Si O Si O Si O O O O Si O Si Si O O O Si O O O O O Si O O O O O O O Si O Si O Si O O Si Si Si Si O O O O Hf O O O Hf O O O Hf O O Hf O O Hf Hf O O Hf O O O O Hf O O O O Hf Hf O Hf O Hf Hf O Hf O O O Hf O O Hf O O Hf O O O Hf Hf O Hf O O O O Hf Hf O O Hf O O O O O Hf O O Sr O O Ge Ge O O O O Sr", "tags": "1001100011101111001100100000111001101100011111010110100111100001110011001211212221112211222111111221212222212112122211212211211122122112211122211111111111", "positions_angstrom": [[8.056, 9.009, 12.732], [8.002, 7.991, 6.166], [7.133, 3.147, 7.536], [8.002, 6.454, 9.512], [1.302, 6.325, 10.83], [8.863, 3.274, 5.629], [6.727, 7.056, 5.779], [1.797, 2.548, 8.615], [10.088, 7.478, 12.382], [6.365, 5.502, 14.602], [3.382, 7.8, 10.098], [3.029, 1.208, 6.701], [10.388, 9.973, 12.186], [8.22, 9.481, 14.32], [9.927, 3.564, 11.854], [4.825, 5.492, 14.421], [7.755, 9.486, 5.504], [6.931, 1.698, 5.28], [4.998, 4.898, 11.353], [4.757, 0.646, 11.748], [6.109, 5.636, 7.912], [7.339, 0.576, 7.64], [10.106, 3.54, 10.22], [2.779, 5.827, 8.517], [5.842, 5.8, 6.324], [6.678, 1.872, 8.407], [9.803, 2.257, 8.084], [6.895, 0.259, 6.081], [4.528, 8.859, 9.562], [8.477, 0.58, 14.38], [0.552, 6.198, 12.267], [10.271, 7.116, 8.297], [10.006, 3.238, 6.766], [4.923, 9.91, 10.724], [3.494, 5.051, 10.781], [5.298, 10.439, 6.083], [5.816, 6.134, 10.764], [6.981, 2.603, 11.226], [10.113, 4.796, 7.212], [2.876, 5.554, 6.917], [8.895, 7.682, 8.955], [7.352, 1.871, 9.846], [8.18, 3.381, 11.917], [9.391, 8.575, 14.982], [9.372, 8.788, 11.808], [10.006, 2.071, 12.723], [8.03, 8.326, 7.75], [4.564, 4.6, 12.929], [1.516, 6.285, 6.332], [1.853, 1.092, 12.817], [0.477, 0.932, 11.998], [4.183, 9.732, 8.249], [6.236, 1.408, 12.088], [0.881, 2.665, 6.117], [4.234, 6.1, 6.194], [9.142, 8.692, 10.203], [4.284, 0.163, 13.193], [3.828, 1.857, 11.197], [2.718, 6.304, 10.044], [3.01, 3.944, 6.724], [10.464, 6.344, 6.873], [6.355, 4.455, 5.509], [4.367, 0.51, 7.287], [9.862, 5.083, 12.511], [0.534, 1.162, 10.393], [6.404, 6.501, 9.279], [2.219, 2.569, 7.036], [7.271, 3.165, 5.924], [0.33, 2.39, 9.342], [5.796, 7.981, 9.095], [9.401, 7.14, 5.867], [5.075, 1.674, 8.189], [1.991, 8.896, 14.525], [9.251, 9.963, 22.292], [4.414, 10.07, 18.282], [7.056, 10.164, 17.948], [5.75, 8.5, 20.899], [0.554, 9.045, 16.121], [2.251, 0.723, 20.712], [2.251, 3.248, 20.901], [7.501, 0.757, 22.668], [5.677, 9.225, 16.742], [5.582, 7.311, 16.926], [1.805, 7.076, 16.301], [7.5, 7.381, 21.189], [3.999, 6.007, 22.66], [6.81, 9.317, 15.076], [7.609, 3.146, 17.184], [2.251, 9.965, 22.294], [4.002, 8.815, 22.72], [9.249, 0.717, 20.71], [5.663, 1.077, 18.638], [7.615, 1.984, 19.049], [2.132, 4.578, 17.799], [1.545, 6.188, 13.555], [6.024, 2.098, 16.868], [2.465, 3.466, 16.149], [4.001, 0.757, 22.664], [2.251, 8.498, 20.902], [4.347, 10.235, 15.68], [5.751, 5.974, 20.707], [2.146, 6.408, 18.301], [4.0, 2.132, 21.193], [9.25, 3.243, 20.904], [5.751, 4.716, 22.289], [7.498, 3.567, 22.719], [3.999, 7.384, 21.191], [2.893, 2.948, 12.543], [7.5, 8.815, 22.716], [2.809, 0.411, 14.706], [3.938, 2.0, 19.12], [0.502, 3.564, 22.719], [1.215, 3.662, 12.048], [5.752, 9.966, 22.292], [9.252, 8.494, 20.901], [0.498, 6.005, 22.669], [9.131, 0.484, 18.577], [3.952, 6.886, 19.007], [9.254, 5.967, 20.708], [2.428, 0.601, 18.498], [2.245, 5.972, 20.71], [4.001, 3.566, 22.719], [0.491, 1.261, 18.966], [9.796, 1.993, 15.053], [0.5, 7.378, 21.194], [4.138, 6.99, 14.185], [5.916, 6.313, 18.55], [2.613, 1.568, 16.732], [0.501, 8.814, 22.72], [7.5, 6.008, 22.66], [7.637, 7.347, 19.037], [2.25, 4.716, 22.292], [7.5, 2.13, 21.194], [0.387, 7.161, 19.031], [3.812, 4.819, 15.48], [0.501, 2.129, 21.193], [5.75, 3.249, 20.898], [8.306, 3.383, 15.32], [9.27, 6.32, 16.925], [0.671, 0.389, 15.364], [5.753, 0.723, 20.712], [9.251, 4.715, 22.293], [0.498, 0.755, 22.664], [9.173, 1.68, 16.996], [6.071, 1.339, 14.556], [0.755, 3.366, 15.228], [1.76, 9.466, 17.634], [2.484, 7.214, 14.644], [9.26, 7.37, 18.242], [5.8, 3.632, 10.818], [3.377, 2.42, 14.424], [6.674, 4.659, 17.988], [9.574, 9.109, 17.777], [8.621, 5.901, 14.677]]}, "structure_after_r2SCAN": {"cell_angstrom": [10.5, 10.5, 28.0], "elements": "O Si O O O O O O O O O O O Si Si Si O O Si Si O O O O Si Si O Si Si O Si O Si O O O O Si O Si Si O O O Si O O O O O Si O O O O O O O Si O Si O Si O O Si Si Si Si O O O O Hf O O O Hf O O O Hf O O Hf O O Hf Hf O O Hf O O O O Hf O O O O Hf Hf O Hf O Hf Hf O Hf O O O Hf O O Hf O O Hf O O O Hf Hf O Hf O O O O Hf Hf O O Hf O O O O O Hf O O Sr O O Ge Ge O O O O Sr", "tags": "1001100011101111001100100000111001101100011111010110100111100001110011001211212221112211222111111221212222212112122211212211211122122112211122211111111111", "positions_angstrom": [[8.107, 8.888, 12.726], [8.002, 7.991, 6.166], [7.133, 3.147, 7.536], [8.011, 6.45, 9.509], [1.334, 6.259, 10.816], [8.863, 3.274, 5.629], [6.727, 7.056, 5.779], [1.797, 2.548, 8.615], [10.152, 7.408, 12.351], [6.411, 5.278, 14.601], [3.395, 7.796, 10.097], [3.029, 1.208, 6.701], [10.434, 9.904, 12.172], [8.288, 9.311, 14.32], [9.985, 3.492, 11.869], [4.874, 5.352, 14.409], [7.755, 9.486, 5.504], [6.931, 1.698, 5.28], [5.026, 4.86, 11.343], [4.818, 0.596, 11.737], [6.109, 5.636, 7.912], [7.339, 0.576, 7.64], [10.135, 3.514, 10.232], [2.779, 5.827, 8.517], [5.842, 5.8, 6.324], [6.678, 1.872, 8.407], [9.803, 2.257, 8.084], [6.895, 0.259, 6.081], [4.544, 8.845, 9.548], [8.559, 0.406, 14.389], [0.607, 6.128, 12.261], [10.271, 7.116, 8.297], [10.006, 3.238, 6.766], [4.996, 9.878, 10.7], [3.542, 5.042, 10.75], [5.298, 10.439, 6.083], [5.852, 6.108, 10.781], [7.023, 2.57, 11.231], [10.113, 4.796, 7.212], [2.876, 5.554, 6.917], [8.895, 7.682, 8.955], [7.368, 1.849, 9.838], [8.234, 3.321, 11.927], [9.452, 8.394, 14.981], [9.424, 8.717, 11.799], [10.04, 1.984, 12.722], [8.03, 8.326, 7.75], [4.575, 4.524, 12.906], [1.516, 6.285, 6.332], [1.893, 0.999, 12.802], [0.515, 0.863, 11.976], [4.183, 9.732, 8.249], [6.286, 1.368, 12.089], [0.881, 2.665, 6.117], [4.234, 6.1, 6.194], [9.161, 8.679, 10.201], [4.338, 0.08, 13.165], [3.882, 1.804, 11.194], [2.749, 6.29, 10.041], [3.01, 3.944, 6.724], [10.464, 6.344, 6.873], [6.355, 4.455, 5.509], [4.367, 0.51, 7.287], [9.934, 5.005, 12.537], [0.542, 1.121, 10.372], [6.414, 6.481, 9.285], [2.219, 2.569, 7.036], [7.271, 3.165, 5.924], [0.337, 2.367, 9.339], [5.798, 7.953, 9.08], [9.401, 7.14, 5.867], [5.075, 1.674, 8.189], [2.093, 8.751, 14.518], [9.342, 9.715, 22.282], [4.49, 9.863, 18.248], [7.13, 9.952, 17.89], [5.842, 8.252, 20.889], [0.637, 8.862, 16.103], [2.342, 0.475, 20.702], [2.342, 3.0, 20.891], [7.592, 0.509, 22.658], [5.736, 9.022, 16.712], [5.697, 7.103, 16.91], [1.892, 6.911, 16.291], [7.591, 7.133, 21.179], [4.09, 5.76, 22.65], [6.873, 9.137, 15.054], [7.71, 2.944, 17.201], [2.342, 9.717, 22.284], [4.093, 8.568, 22.71], [9.34, 0.469, 20.699], [5.754, 0.856, 18.626], [7.708, 1.754, 19.043], [2.227, 4.386, 17.808], [1.629, 6.1, 13.523], [6.12, 1.91, 16.875], [2.538, 3.298, 16.136], [4.092, 0.509, 22.654], [2.342, 8.25, 20.891], [4.424, 10.074, 15.647], [5.842, 5.726, 20.697], [2.236, 6.207, 18.306], [4.092, 1.884, 21.183], [9.342, 2.995, 20.894], [5.842, 4.469, 22.279], [7.589, 3.319, 22.709], [4.09, 7.136, 21.18], [2.935, 2.835, 12.569], [7.591, 8.567, 22.706], [2.882, 0.263, 14.704], [4.035, 1.782, 19.106], [0.593, 3.316, 22.709], [1.264, 3.552, 12.043], [5.843, 9.718, 22.282], [9.343, 8.246, 20.891], [0.589, 5.757, 22.659], [9.224, 0.277, 18.569], [4.043, 6.677, 18.996], [9.345, 5.719, 20.698], [2.511, 0.411, 18.483], [2.336, 5.724, 20.7], [4.092, 3.319, 22.708], [0.575, 1.069, 18.968], [9.88, 1.814, 15.06], [0.591, 7.13, 21.184], [4.243, 6.874, 14.184], [6.003, 6.107, 18.539], [2.674, 1.397, 16.723], [0.592, 8.566, 22.71], [7.591, 5.76, 22.65], [7.73, 7.12, 19.024], [2.341, 4.468, 22.282], [7.591, 1.882, 21.184], [0.469, 6.944, 19.019], [3.816, 4.712, 15.447], [0.592, 1.881, 21.183], [5.842, 3.002, 20.888], [8.377, 3.182, 15.331], [9.362, 6.077, 16.928], [0.745, 0.205, 15.347], [5.844, 0.476, 20.702], [9.342, 4.467, 22.282], [0.59, 0.507, 22.654], [9.285, 1.488, 16.998], [6.158, 1.179, 14.562], [0.839, 3.194, 15.218], [1.83, 9.287, 17.618], [2.583, 7.068, 14.644], [9.347, 7.157, 18.226], [5.847, 3.604, 10.818], [3.462, 2.289, 14.433], [6.745, 4.451, 17.984], [9.658, 8.899, 17.776], [8.656, 5.734, 14.694]]}, "run_times": ["melt and quench of 2 cells with the learned potential PET-MAD, 64 runs (154 atoms): 1,842 to 5,367 s each on 4 vCPUs (AMD EPYC, Intel Xeon).", "r²SCAN relaxation, 128 runs (154 atoms): 109 to 813 s each on 16 vCPUs (AMD EPYC, Intel Xeon).", "HSE06 single point, 4 runs (154 atoms): 447 to 645 s each on 16 vCPUs (AMD EPYC)."]}